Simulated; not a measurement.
{"formula": "Cu6ZnO8", "space_group": "Fm-3m", "property": "band gap", "method": {"name": "HSE06, without phonons or spin–orbit coupling", "program": "dft", "known_error": "In our tests HSE06 and r²SCAN disagreed on which magnets are half-metals, as on Co₂MnSi and Co₂FeSi, and we have no test of one spin's gap against measurement."}, "notes": ["HSE06 exaggerates a metal's splitting of the spins, and can make a half-metal of one that really has no such gap, or no moments.", "The calculation keeps the crystal's symmetry, so it could miss a gap that needs orbitals or charges to order, or atoms to pair.", "The remaining notes are on the crystal's structure and ground state.", "Without a U, r²SCAN can turn an insulating oxide or halide with moments into a metal.", "r²SCAN can give a metal moments that are too large, or that the real one lacks, and can choose the wrong order."], "caution": "The crystal's structure or ground state is in some doubt; see the notes after the results.", "structure": {"cell": {"a": 9.012}, "sites": [["Cu", "24d", 0, 0.25, 0.25], ["Zn", "4a", 0, 0, 0], ["O", "32f", 0.1417, 0.1417, 0.1417]], "relaxed_in": "r²SCAN", "starting_structure": "a calculated one, made by putting other elements into a structure from the Materials Project or the Crystallography Open Database and relaxing it with the learned potential PET-OMat"}, "values": {"band_gap_eV": 0.0, "gap_of_one_spin_eV": 1.98, "sizes_of_the_largest_moments_within_atomic_spheres_μB": {"Cu": 0.69}}, "ground_state": {"method": "r²SCAN", "program": "dft", "energy_above_hull_meV_per_atom": 46, "band_gap_eV": 0.0, "magnetic_order": "ferrimagnetic", "kind_of_order_is_decided_in_this_method": false}, "notes_on_the_results": {"notes": ["It is a half-metal in HSE06: the minority spin has a gap of 1.98 eV, with the Fermi level about 0.6 eV above the gap's lower edge.", "In r²SCAN it isn't a half-metal.", "The remaining notes are on the crystal's structure and ground state.", "The magnetic order is undecided, since the lowest states are too close to rank with confidence.", "In its magnetic order, a distortion strains the crystal by up to 0.7% and shifts atoms by up to 0.03 Å, which is averaged out in the structure that is given."]}, "run_times": {"this_property": ["HSE06 single point with band energies, 2 runs (15 atoms, 75 k-points, bands at 10 k-points, spin-polarised): 5.8 to 11 min each on 16 vCPUs (AMD EPYC).", "PBEsol+U single point, 2 runs (15 atoms, 16 k-points, spin-polarised): 7 s each on 4 vCPUs (AMD EPYC).", "PBEsol+U search for the lowest filling of the orbitals (15 atoms, 16 k-points, spin-polarised, light settings): 9 s on 4 vCPUs (AMD EPYC).", "Together these used 4.5 vCPU-hours."]}}